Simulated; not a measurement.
{"formula": "Y5Ag2", "space_group": "C2/c", "property": "relaxed structure and formation energy", "method": {"name": "r²SCAN", "program": "dft", "known_error": "On alloys and other crystals with few anions or none in our tests, it missed measured formation enthalpies by 0.05 eV per atom and volumes by 1.5% on average. Its competing phases and elements may have used any of our builds. Put on one zero, their energies agreed within 0.13 meV per atom in nine of ten, but about one magnetic run in fifty ended in another state."}, "notes": ["The hull is built from a list of measured and predicted phases of these elements, in the same method. Most of those were relaxed by a learned potential and then loosely by DFT, which in a few left the potential's cell as it was.", "In our tests the cohesive energies of 22 transition metals missed by 0.4 eV per atom on average, and a compound carries its elements' errors in proportion.", "The states at the Fermi level are averaged over about 0.1 eV.", "A label such as Y1 counts that element's sites, in the structure's order.", "The formation energy is relative to hcp Y (ferromagnetic in r²SCAN, unlike the real metal; the moments lower that metal by about 40 meV per Y atom) and fcc Ag.", "Our list of phases has no other structure of this formula, so none was compared."], "values": {"formation_energy_eV_per_atom": -0.144, "energy_above_hull_meV_per_atom": 45, "cohesive_energy_eV_per_atom": 3.91, "band_gap_eV": 0.0, "states_at_fermi_level_per_eV_per_atom": 0.8, "unenhanced_sommerfeld_coefficient_mJ_per_K2_per_mol_of_atoms": 1.88, "density_g_per_cm3": 5.45, "volume_Å3_per_atom": 28.76, "magnetic_order": "none", "dimensions_of_bonding": 3, "is_polar": false, "nearest_neighbours_Å": {"Y–Ag": 2.88}, "neighbours": {"Y1": "4 Ag (2 at 2.93 and 2 at 3.02 Å) and 6 Y (4 at 3.54 and 2 at 3.55 Å)", "Y2": "3 Ag (1 at 2.88, 1 at 3.07 and 1 at 3.61 Å, the nearest two 123° apart) and 9 Y at 3.54 to 3.89 Å", "Y3": "3 Ag (1 at 2.94, 1 at 3.06 and 1 at 3.31 Å) and 9 Y at 3.57 to 3.88 Å", "Ag": "8 Y at 2.88 to 3.61 Å"}, "lowest_mixture_of_other_formulas": [{"formula": "Y2Ag", "space_group": "Pnma", "share_of_atoms": 0.857, "formation_energy_eV_per_atom": -0.221, "structure_is_by_analogy": true}, {"formula": "Y", "share_of_atoms": 0.143}], "energy_above_that_mixture_meV_per_atom": 45}, "structure": {"cell": {"a": 16.822, "b": 6.868, "c": 6.997, "beta": 95.01}, "sites": [["Y", "4e", 0, 0.045, 0.25], ["Y", "8f", 0.0944, 0.3759, 0.9546], ["Y", "8f", 0.2231, 0.0524, 0.2945], ["Ag", "8f", 0.1106, 0.2173, 0.5493]], "relaxed_in": "r²SCAN", "before_relaxation": {"source": "a calculated one from the Alexandria database", "space_group": "C2/c", "cell": {"a": 16.104, "b": 7.207, "c": 6.821, "beta": 91.39}, "sites": [["Y", "4e", 0, 0.003, 0.25], ["Y", "8f", 0.094, 0.3595, 0.996], ["Y", "8f", 0.2246, 0.0276, 0.267], ["Ag", "8f", 0.1123, 0.2464, 0.5161]]}}, "notes_on_the_results": {"notes": ["DFT reaches this structure both by itself and after a learned potential has taken the relaxation's first steps. No distortion of lower symmetry was looked for, except any that an order of spins or orbitals brings, so the crystal may be unstable against one.", "No lower state came from starting with parallel or opposed spins. The first, coarse run had moments, which died in the relaxation."]}, "run_times": {"relaxation_and_ground_state": ["The learned potential PET-MAD, first guess at the structure, which DFT may not use (14 atoms): 13 s on 4 vCPUs (AMD EPYC).", "r²SCAN single point, 3 runs (14 atoms): from 18 s (90 k-points, light settings) to 68 s (36 k-points, spin-polarised) on 4 vCPUs (AMD EPYC), summing to 2.4 min.", "r²SCAN single point, 9 runs (14 atoms): from 17 s (240 k-points) to 39 s (90 k-points, spin-polarised, light settings) on 16 vCPUs (AMD EPYC), summing to 3.7 min.", "r²SCAN relaxation, 3 runs (14 atoms): from 15 s (48 k-points, 6 steps) to 89 s (100 k-points, spin-polarised, 7 steps) on 16 vCPUs (AMD EPYC), summing to 3.1 min.", "r²SCAN single point with band energies (14 atoms, 120 k-points, bands at 180 k-points): 18 s on 16 vCPUs (AMD EPYC).", "Together these used 2.1 vCPU-hours."]}}